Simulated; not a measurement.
{"formula": "InP", "space_group": "F-43m", "property": "point defect", "of": {"defect": "Ge on In's site"}, "method": {"name": "r²SCAN+rVV10 supercell at one k-point, searched from several starting structures in PBEsol, corrected for its size, and set against HSE06's band edges, with the energies of the states that are stable or nearly so from a larger supercell of 128 atoms", "program": "VASP 6.6.1, with our DFT code for the band edges and the permittivity, and pydefect 0.10.1 for the correction", "known_error": "Twenty donors' levels were 0.15 eV from measured ones on average, but the seven deeper than 0.1 eV were 0.4 off and the worst 1.4; formation energies were 0.5 eV off for Schottky and Frenkel pairs, nearly all in halides, and a like calculation of neutral oxygen vacancies was 0.8 eV off; those tests had no larger supercell."}, "notes": ["Charges from +1 to −1 were calculated, in a supercell of 54 atoms whose images lie 12.5 Å apart. There, at one mean-value k-point, away from Γ, VASP relaxed eleven defect structures with PBEsol, and then, with r²SCAN+rVV10, the best at each charge that the defect held. A relaxation stops, often at its first step in the second functional, once it is predicted to gain under 4 meV more in the first or 8 meV in the second, and that gain is counted. One that runs out of steps may have up to 50 meV left. The size correction (after Kumagai and Oba) uses a static permittivity of 12.5.", "Only the nearest neighbours are listed, so longer bonds may be left out."], "caution": "Some of these results are doubtful; see the notes after them.", "values": {"host_band_gap_eV": 1.42, "stable_charges": [1, 0], "transition_levels": [{"charges": "+1/0", "above_valence_band_eV": 1.41, "below_conduction_band_eV": 0.01, "kind": "shallow donor"}], "formation_energy_with_fermi_level_at_valence_band_top_eV": {"+1": -0.55, "0": 0.86}, "formation_energy_with_fermi_level_in_mid_gap_eV": 0.16, "growth_for_these_energies": {"favours_the_defect": "most", "chemical_potentials_from_elements_at_0_K_eV": {"Ge": -0.04, "In": -0.7}, "in_equilibrium_with": ["solid GeP from the Materials Project"]}}, "structure": {"cell": {"a": 5.886}, "sites": [["In", "4a", 0, 0, 0], ["P", "4c", 0.25, 0.25, 0.25]], "relaxed_in": "r²SCAN+rVV10", "starting_structure": "a measured one from the Crystallography Open Database"}, "ground_state": {"method": "r²SCAN+rVV10", "program": "our DFT code", "energy_above_hull_meV_per_atom": 0, "magnetic_order": "none"}, "notes_on_the_results": {"notes": ["Aligned by the mean electrostatic potential, HSE06's valence-band top lies 0.23 eV below r²SCAN+rVV10's, and its conduction-band bottom 0.12 eV above r²SCAN+rVV10's, whose gap is 1.06 eV with the supercell's settings. Unless it is said below, a deep level stays put while those edges move, so its depth changes by that edge's shift.", "With r²SCAN+rVV10, VASP also relaxed the states that are stable or nearly so in a larger supercell, of 128 atoms whose images lie 16.6 Å apart, and corrected them likewise. That changed their energies by −0.06 eV at +1, +0.02 eV at 0 and +0.04 eV at 0 with the electron trapped. In the larger cell the electron gains nothing by trapping itself. The results include those changes, while the structures and any other state's energy are the first cell's. Counting from the valence-band top, the first cell alone gave (+1/0) at 1.35 eV.", "The level (+1/0) is shallow: no deeper state of its electron was found by a search that began in PBEsol, and a hydrogen-like model with a calculated band mass of 0.097 free-electron masses binds it by under 0.01 eV.", "At a charge of +1, it has 4 P at 2.39 Å, where In had 4 P at 2.55 Å.", "With the Fermi level at the valence-band top, the formation energy is 2.80 eV at a charge of −1. By these runs that charge is never stable, and in a larger cell the defect may not keep it.", "With the Fermi level less than 0.55 eV above the valence-band top its energy is below zero, so it would form until it had pushed the Fermi level back.", "The functionals r²SCAN+rVV10, HSE06 and DD-RSH-CAM agree that this defect can turn positive (a donor level), and that it is stable at a charge of +1 and 0. A level counts here however deep it is, and needn't dope the crystal. The one level that can be compared is (+1/0): r²SCAN+rVV10, HSE06 and DD-RSH-CAM make it shallow by the same hydrogen-like model, and differ by 1% of the gap. These results aren't independent: each hybrid starts from r²SCAN+rVV10's structures and spins and tries no other charge, and r²SCAN+rVV10 takes HSE06's band edges.", "Across a series of dopants on In's site in this crystal, r²SCAN+rVV10, HSE06 and DD-RSH-CAM mostly agree on the trend of the levels that all three give as values. Among 12 dopants, 31 pairs of those levels have the same charges and lie at least 5% of the gap apart in some functional, and all three put 28 of these pairs in the same order. That leaves out any level that one of them doesn't settle, on which they may agree less. On whether a dopant can turn positive, negative, both or neither anywhere in the gap, they agree for 19 of the 21 whose stable charges all three give.", "The remaining notes are on the crystal's structure and ground state.", "At its size, the gap in r²SCAN+rVV10 is typically 20 to 40% too narrow, by our tests, and can be under half the real one."]}, "run_times": {"this_property": ["Our DFT code, r²SCAN single point, 2 runs (2 atoms): 2 s (6×6×6 k-mesh) and 3 s (9×9×9 k-mesh) on 4 vCPUs (Intel Xeon).", "Our DFT code, r²SCAN single point with band energies, 3 runs (2 atoms): from 4 s (7×7×7 k-mesh, bands at 4 k-points) to 7 s (6×6×6 k-mesh, bands at 45 k-points) on 4 vCPUs, summing to 17 s.", "Our DFT code, HSE06 single point with band energies (2 atoms, 7×7×7 k-mesh, bands at 2 k-points): 11 s on 16 vCPUs (AMD EPYC).", "Our DFT code, r²SCAN DFPT Γ-point phonons, permittivity and Born charges with their ground state (2 atoms, 432 k-points, 2,000-point k-mesh for the density and further k-points of its own for the field's response): 14 s on 4 vCPUs (AMD EPYC).", "pydefect, finite-size charge corrections, 17 runs: 2 to 4 s each on 4 vCPUs, summing to 38 s.", "Its runs, timed or not, include those on the perfect crystal, and any on an element, but not those behind its hull of competing phases."]}}